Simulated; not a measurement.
{"formula": "Ti2PTe", "space_group": "R3m", "property": "relaxed structure and formation energy", "method": {"name": "r²SCAN", "program": "dft", "known_error": "On compounds other than oxides and halides in our tests, it missed measured formation enthalpies by 0.06 eV per atom and volumes by 1.6% on average. Its competing phases and elements may have used any of our builds. Put on one zero, their energies agreed within 0.13 meV per atom in nine of ten, but about one magnetic run in fifty ended in another state."}, "notes": ["A learned potential took the relaxation's first steps, and DFT finished it. No distortion of lower symmetry was looked for, except any that an order of spins or orbitals brings, so the crystal may be unstable against one.", "The values with spin–orbit coupling rest on a further run, with no atom moved. All the others leave it out.", "The hull is built from a list of measured and predicted phases of these elements, in the same method. Most of those were relaxed by a learned potential and then loosely by DFT, which in a few left the potential's cell as it was.", "In our tests the cohesive energies of 22 transition metals missed by 0.4 eV per atom on average, and a compound carries its elements' errors in proportion.", "The states at the Fermi level are averaged over about 0.1 eV.", "A label such as Ti1 counts that element's sites, in the structure's order.", "Our list of phases has no other structure of this formula, so none was compared."], "values": {"formation_energy_eV_per_atom": -1.009, "energy_above_hull_meV_per_atom": 102, "cohesive_energy_eV_per_atom": 4.76, "band_gap_eV": 0.0, "states_at_fermi_level_per_eV_per_atom": 0.65, "unenhanced_sommerfeld_coefficient_mJ_per_K2_per_mol_of_atoms": 1.53, "density_g_per_cm3": 5.73, "volume_Å3_per_atom": 18.41, "magnetic_order": "none", "formation_energy_with_spin_orbit_eV_per_atom": -1.005, "band_gap_with_spin_orbit_eV": 0.0, "states_at_fermi_level_with_spin_orbit_per_eV_per_atom": 0.65, "dimensions_of_bonding": 3, "is_polar": true, "nearest_neighbours_Å": {"Ti–P": 2.44, "Ti–Te": 2.85}, "neighbours": {"Ti1": "3 P at 2.46 Å, 3 Te at 2.89 Å and 3 Ti at 3.26 Å [TiP₃Te₃ trigonal prism]", "Ti2": "3 P at 2.44 Å, 3 Te at 2.85 Å and 3 Ti at 3.26 Å [TiP₃Te₃ octahedron, angles 80 to 97°]", "P": "6 Ti (3 at 2.44 and 3 at 2.46 Å)", "Te": "6 Ti (3 at 2.85 and 3 at 2.89 Å)"}, "lowest_mixture_of_other_formulas": [{"formula": "Ti3P2", "space_group": "Pnma", "share_of_atoms": 0.521, "formation_energy_eV_per_atom": -1.274, "structure_is_by_analogy": true}, {"formula": "Ti5Te8", "space_group": "C2/m", "share_of_atoms": 0.271, "formation_energy_eV_per_atom": -0.856, "structure_is_from": "the Materials Project"}, {"formula": "Ti2PTe2", "space_group": "R-3m", "share_of_atoms": 0.208, "formation_energy_eV_per_atom": -1.031, "structure_is_from": "the Materials Project"}], "energy_above_that_mixture_meV_per_atom": 102}, "structure": {"cell": {"a": 3.652, "c": 19.124}, "sites": [["Ti", "3a", 0, 0, 0], ["Ti", "3a", 0, 0, 0.2034], ["P", "3a", 0, 0, 0.6008], ["Te", "3a", 0, 0, 0.7701]], "relaxed_in": "r²SCAN", "before_relaxation": {"source": "a calculated one from the Alexandria database", "space_group": "R3m", "cell": {"a": 3.654, "c": 19.162}, "sites": [["Ti", "3a", 0, 0, 0], ["Ti", "3a", 0, 0, 0.2035], ["P", "3a", 0, 0, 0.6008], ["Te", "3a", 0, 0, 0.7698]]}}, "notes_on_the_results": {"notes": ["Through its 3 P and 3 Te, each Ti shares a face with 1 Ti, edges with 9 Ti, and corners with 9 Ti (Ti–P/Te–Ti 137 to 179°).", "The formation energy is relative to ω-Ti (lower in r²SCAN than its usual form), black P (measured enthalpies usually start from red P or else from white P, which lies higher) and trigonal Te.", "No lower state came from starting with parallel or opposed spins."]}, "run_times": {"relaxation_and_ground_state": ["The learned potential PET-MAD, first guess at the structure, which DFT may not use (4 atoms): 15 s on 4 vCPUs (AMD EPYC).", "r²SCAN single point, 11 runs: from 9 s (4 atoms, 512 k-points, light settings) to 35 s (8 atoms, 250 k-points, spin-polarised, light settings) on 4 vCPUs (Intel Xeon), summing to 3.3 min.", "r²SCAN relaxation (4 atoms, 500 k-points, 5 steps): 20 s on 4 vCPUs (Intel Xeon).", "r²SCAN relaxation (4 atoms, 2,916 k-points, 6 steps): 15 s on 16 vCPUs (AMD EPYC).", "r²SCAN single point with band energies (4 atoms, 578 k-points, bands at 300 k-points): 36 s on 4 vCPUs (Intel Xeon).", "r²SCAN single point with density of states (4 atoms, 2,048 k-points): 24 s on 4 vCPUs (Intel Xeon).", "r²SCAN+SOC single point with density of states (4 atoms, 2,048 k-points): 12 s on 16 vCPUs (AMD EPYC).", "Together these used 27 vCPU-minutes."]}}